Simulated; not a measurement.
{"formula": "In3Ga4Sn4", "space_group": "Amm2", "property": "optical response and colour of a metal", "method": {"name": "r²SCAN", "program": "dft", "known_error": "In our tests on 21 metals, its reflectance near 633 nm missed the measured one by 4 percentage points in the median, but by 19 to 28 in copper, TiN and AuAl₂, and in an earlier test by 38 in VN."}, "notes": ["The spectrum is that of independent particles, without local fields or spin–orbit coupling. The free electrons' damping isn't calculated, but taken as 0.1 eV. The transitions between bands are smeared by 0.1 eV, and their lifetimes, which would smooth peaks and dips, are left out.", "A reflectance is a flat surface's at normal incidence, and the colour is that of its mirror reflection in daylight. They and ε are means over polarisations. The film is free-standing and has that mean ε, and the sunlight is AM1.5G. The sphere is far smaller than the wavelength, and a value for a range is a mean over photon energy.", "The lowest plasmon is taken as the first energy at which ε₁ rises through zero with an ε₂ under 2, or under 5 if that zero is sharp. The strongest peak of energy loss can lie far higher. Over 8 eV ε₁ often grazes zero, so the plasmon can be many eV wide, and another zero could have counted. Its energy hasn't been tested against measurement.", "The remaining notes are on the crystal's structure and ground state.", "r²SCAN puts grey tin, the reference for Sn, about 0.1 eV per atom too far below white tin, the metal (against the real difference in Mehl et al., arXiv:2010.07168). So a metal's formation energy can be about 0.1 eV too high for each Sn atom, as our fit to measured intermetallics also finds, with a wide scatter. That changes its energy above the hull only where elemental Sn is a competing phase."], "values": {"unscreened_plasma_energy_of_free_electrons_eV": 6.47, "least_unscreened_plasma_energy_over_polarisations_eV": 5.57, "polarisation_of_plasmon_and_onset": "along a", "lowest_plasmon_eV": 12.64, "interband_onset_eV": null, "reflectance_percent": {"450 nm": 88, "550 nm": 88, "633 nm": 88, "650 nm": 88}, "permittivity_at_633_nm": {"ε1": -44, "ε2": 23}, "interband_ε2": {"0.5 eV": 295, "0.75 eV": 161, "1 eV": 99, "1.25 eV": 64, "1.5 eV": 44, "2 eV": 21, "3 eV": 6.7, "5 eV": 1.6}, "plasmonic_quality_−ε1/ε2_at_633_nm": 1.9, "colour_CIELAB": {"L*": 95, "a*": 0, "b*": 0, "C*": 0}, "sunlight_absorbed_by_an_opaque_piece_percent": 12, "daylight_through_a_10_nm_film_percent": 11, "width_of_hyperbolic_range_eV": 0.0, "absorption_of_a_small_sphere_in_water_um2_per_um3": {"400 to 700 nm": 3.8, "700 to 1350 nm": 0.97}, "mean_interband_ε2_from_800_to_2500_nm": 117}, "structure": {"cell": {"a": 8.294, "b": 5.074, "c": 12.591}, "sites": [["In", "2a", 0, 0, 0], ["In", "4c", 0.3024, 0, 0.1521], ["Ga", "2a", 0, 0, 0.6824], ["Ga", "2b", 0.5, 0, 0.6313], ["Ga", "4c", 0.2135, 0, 0.5179], ["Sn", "2a", 0, 0, 0.3203], ["Sn", "2b", 0.5, 0, 0.3859], ["Sn", "4c", 0.2845, 0, 0.8282]], "relaxed_in": "r²SCAN", "starting_structure": "a calculated one from the Alexandria database"}, "ground_state": {"method": "r²SCAN", "program": "dft", "energy_above_hull_meV_per_atom": 144, "magnetic_order": "none"}, "notes_on_the_results": {"notes": ["The free electrons' plasma energy is 6.47 eV (7.0 along a, 6.7 along b and 5.6 along c). The plasmon is given for light polarised along a, where the crystal conducts best. With the transitions between bands, the lowest plasmon lies at 12.64 eV, where that polarisation's ε₁ rises through zero and ε₂, with the free electrons' part, is 0.11.", "For light polarised along a, the ε₂ of the transitions between bands is already over 1 at 0.3 eV, the lowest energy that is looked at, so no onset is given. A clear window, in which it stays under 1 just above the plasmon, is looked for only where the plasmon lies under 5 eV.", "At 633 nm, depending on the polarisation, it reflects 90% along a, 88% along b and 85% along c, a contrast of 6 points by the unrounded values.", "The absorption of a small sphere of it in water has no strong, clear peak between 0.5 and 5 eV, but rises to 54 μm² per μm³ by 5 eV. The sphere's plasmon needs ε₁ near −3.5 and a small ε₂."]}, "run_times": {"this_property": ["r²SCAN single point with independent-particle optics (11 atoms, 240 k-points, 60-point k-mesh for the optics, 150 bands, k·p interpolation between the k-points): 3.0 min on 4 vCPUs (Intel Xeon)."]}}